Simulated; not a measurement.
{"formula": "Mg5NiPd6", "space_group": "Immm", "property": "relaxed structure and formation energy", "method": {"name": "r²SCAN", "program": "dft", "known_error": "On magnetic metals in our tests, it missed measured formation enthalpies by 0.08 eV per atom and volumes by 2% on average. Its competing phases and elements may have used any of our builds. Put on one zero, their energies agreed within 0.13 meV per atom in nine of ten, but about one magnetic run in fifty ended in another state."}, "notes": ["DFT took every step of the relaxation. No distortion of lower symmetry was looked for, except any that an order of spins or orbitals brings, so the crystal may be unstable against one.", "The hull is built from a list of measured and predicted phases of these elements, in the same method. Most of those were relaxed by a learned potential and then loosely by DFT, which in a few left the potential's cell as it was.", "In our tests the cohesive energies of 22 transition metals missed by 0.4 eV per atom on average, and a compound carries its elements' errors in proportion.", "The states at the Fermi level are averaged over about 0.1 eV.", "A label such as Mg1 counts that element's sites, in the structure's order.", "The formation energy is relative to hcp Mg, ferromagnetic fcc Ni and fcc Pd (ferromagnetic in r²SCAN, unlike the real metal; the moments lower that metal by about 10 meV per Pd atom).", "Our list of phases has no other structure of this formula, so none was compared.", "r²SCAN can give a metal moments that are too large, or that the real one lacks, and can choose the wrong order."], "caution": "Some of these results are doubtful; see the notes after them.", "structure": {"cell": {"a": 4.452, "b": 6.086, "c": 13.361}, "sites": [["Mg", "2a", 0, 0, 0], ["Mg", "4i", 0, 0, 0.3338], ["Mg", "4j", 0.5, 0, 0.1658], ["Ni", "2d", 0.5, 0, 0.5], ["Pd", "4h", 0, 0.2401, 0.5], ["Pd", "8l", 0, 0.2542, 0.164]], "relaxed_in": "r²SCAN", "before_relaxation": {"source": "a calculated one from the Alexandria database", "space_group": "Immm", "cell": {"a": 4.502, "b": 6.14, "c": 13.506}, "sites": [["Mg", "2a", 0, 0, 0], ["Mg", "4i", 0, 0, 0.3348], ["Mg", "4j", 0.5, 0, 0.1661], ["Ni", "2d", 0.5, 0, 0.5], ["Pd", "4h", 0, 0.2421, 0.5], ["Pd", "8l", 0, 0.2537, 0.1644]]}}, "values": {"formation_energy_eV_per_atom": -0.591, "energy_above_hull_meV_per_atom": 39, "cohesive_energy_eV_per_atom": 3.74, "band_gap_eV": 0.0, "states_at_fermi_level_per_eV_per_atom": 0.41, "unenhanced_sommerfeld_coefficient_mJ_per_K2_per_mol_of_atoms": 0.97, "density_g_per_cm3": 7.51, "volume_Å3_per_atom": 15.08, "magnetic_order": "ferromagnetic", "kind_of_order_is_decided_in_this_method": false, "net_moment_μB_per_formula_unit": 0.66, "dimensions_of_bonding": 3, "is_polar": false, "nearest_neighbours_Å": {"Ni–Pd": 2.65, "Mg–Pd": 2.66}, "neighbours": {"Mg1": "8 Pd (4 at 2.68 and 4 at 2.73 Å), 2 Ni at 3.04 Å and 4 Mg at 3.14 Å", "Mg2": "8 Pd (2 at 2.66, 4 at 2.68 and 2 at 2.75 Å), 4 Mg (2 at 3.04 and 2 at 3.16 Å) and 2 Ni at 3.14 Å", "Mg3": "8 Pd (4 at 2.71 and 4 at 2.72 Å) and 6 Mg (2 at 3.04, 2 at 3.14 and 2 at 3.16 Å)", "Ni": "8 Pd (4 at 2.65 and 4 at 2.66 Å) and 2 Mg at 3.04 Å", "Pd1": "6 Mg (2 at 2.66, 2 at 2.72 and 2 at 2.73 Å), 2 Ni at 2.66 Å and 6 Pd (1 at 2.92, 4 at 3.12 and 1 at 3.16 Å)", "Pd2": "1 Ni at 2.65 Å, 7 Mg at 2.68 to 2.75 Å and 6 Pd at 2.99 to 3.20 Å"}, "lowest_mixture_of_other_formulas": [{"formula": "MgPd", "space_group": "Pm-3m", "share_of_atoms": 0.5, "formation_energy_eV_per_atom": -0.717, "structure_is_from": "the Materials Project"}, {"formula": "Mg2Pd3", "space_group": "C2/m", "share_of_atoms": 0.417, "formation_energy_eV_per_atom": -0.652, "structure_is_by_analogy": true}, {"formula": "Ni", "share_of_atoms": 0.083}], "energy_above_that_mixture_meV_per_atom": 39, "lower_form_from_a_second_start": {"space_group": "Immm", "cell": {"a": 4.241, "b": 6.711, "c": 12.738}, "sites": [["Mg", "2a", 0, 0, 0], ["Mg", "4i", 0, 0, 0.3391], ["Mg", "4j", 0.5, 0, 0.1667], ["Ni", "2d", 0.5, 0, 0.5], ["Pd", "4h", 0, 0.2463, 0.5], ["Pd", "8l", 0, 0.2526, 0.1649]]}}, "notes_on_the_results": {"notes": ["A second start reached a lower form with another magnetic state, so the kind of order isn't decided.", "In a separate calculation of its elastic constants at 0 K, a strain lowered the structure's energy, so it came out mechanically unstable. These values are for it undistorted.", "Started from a learned potential's guess instead, DFT relaxes the crystal into another form, with space group Immm and 15.11 Å³ per atom, which is 3 meV per atom lower. That form is antiferromagnetic, with moments of up to 0.82 μB within atomic spheres.", "Neighbours in that form: Mg1 has 8 Pd (4 at 2.70 and 4 at 2.72 Å) and 4 Mg at 3.00 Å. Mg2 has 8 Pd (2 at 2.63, 4 at 2.69 and 2 at 2.79 Å), 2 Ni at 2.95 Å and 2 Mg at 3.05 Å. Mg3 has 8 Pd (6 at 2.71 and 2 at 2.72 Å) and 4 Mg (2 at 3.00 and 2 at 3.05 Å). Ni has 8 Pd (4 at 2.68 and 4 at 2.69 Å) and 4 Mg at 2.95 Å. Pd1 has 6 Mg (2 at 2.63 and 4 at 2.72 Å), 2 Ni at 2.69 Å and 4 Pd at 2.98 Å. Pd2 has 1 Ni at 2.68 Å, 7 Mg at 2.69 to 2.79 Å and 4 Pd (2 at 2.98 and 2 at 3.03 Å).", "The other values and the later notes are of the crystal, and not of that form.", "The magnetic order is undecided, since the lowest states are too close to rank with confidence."]}, "run_times": {"relaxation_and_ground_state": ["The learned potential PET-OMat, first guess at the structure, which DFT may not use (12 atoms): 10 s on 4 vCPUs (AMD EPYC).", "r²SCAN single point, 6 runs (12 atoms): from 19 s (200 k-points, light settings) to 54 s (192 k-points, spin-polarised, light settings) on 4 vCPUs (Intel Xeon), summing to 3.3 min.", "r²SCAN single point, 19 runs (spin-polarised): from 7 s (12 atoms, 240 k-points, light settings) to 55 s (24 atoms, 288 k-points) on 16 vCPUs, summing to 7.4 min.", "r²SCAN relaxation, 6 runs (spin-polarised): from 10 s (12 atoms, 192 k-points, 4 steps) to 79 s (24 atoms, 288 k-points, 5 steps) on 16 vCPUs, summing to 3.2 min.", "r²SCAN single point (24 atoms, 288 k-points, spin-polarised): 9.1 min on 32 vCPUs (Intel Xeon).", "r²SCAN relaxation (24 atoms, 288 k-points, spin-polarised, 4 steps): 20 min on 32 vCPUs (Intel Xeon).", "r²SCAN single point with band energies (12 atoms, 576 k-points, bands at 220 k-points, spin-polarised): 20 s on 16 vCPUs (AMD EPYC).", "Together these used 19 vCPU-hours."]}}